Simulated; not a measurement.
{"defect": "a dangling bond on Ge, backed by two Ge and one O", "passivant": "OH", "place": "0.6 Å into the Ge from interface 1, Ge(001) under SiO₂", "stack": "SiO₂ on Ge(001)", "series": ["one dangling bond's passivants (at H98, a dangling bond on Ge, backed by two Ge and one O) in a stack of SiO₂ on Ge(001), by the passivant", "OH on the dangling bonds in a stack of SiO₂ on Ge(001)"], "model": "The clean cell has 201 atoms and is 11.4 × 11.4 Å in the plane. It repeats 17 Å of Ge and 12 Å of amorphous SiO₂, with no vacuum. In the plane the Ge has r²SCAN's lattice constant (a = 5.677 Å). The film is one small, fully bonded network of about 2.2 g/cm³, which stands in for the glass. The channel's atoms with one, two and three bonds to O number 2, 5 and 0 at interface 1, and 2, 6 and 0 at interface 2. The cell is one of 48 networks that were annealed by switching bonds under a model of springs, with four H atoms on chosen sorts of site. The learned potential PET-MAD relaxed the lowest, and r²SCAN chose among eight for a low energy, a clean gap, a small field in the channel and a usual density. The cell was aged until 47 anneals and pushes with PET-MAD proposed nothing that r²SCAN put 0.01 eV lower. r²SCAN then relaxed its atoms and its period. A real interface has many local structures, and this is only one.", "method": "Plane-wave PAW DFT in our DFT code, with waves that fade out about a cutoff of 510 eV and end at 561, the one k-point (¼, ¼, ¼) and 0.01 eV of Gaussian smearing. The meta-GGA r²SCAN and the screened hybrid HSE06 each relaxed all the atoms, at a fixed lattice. The learned potential PET-MAD, which knows no charge, relaxed 11 starts of the bare defect and 50 with the passivant, and proposed their forms. Rough neutral single points, and then the relaxed states' orbitals, suggested which charges could be stable with the Fermi level between about -1.6 and 2.5 eV on HSE06's scale below. No charge past ±4 was tried, nor past ±2 in a cell that differs from the clean one only by an O atom or an added H. r²SCAN relaxed the likeliest forms, and any that were built by rule, with the charge +1, 0 or −1 when bare and 0 with the passivant. In each charge that the passivated one held, it also relaxed any new form among the lowest two that another learned potential found from those forms and 32 or more distortions. For the passivated defect that search had two rounds, whose starts and forms are counted together, repeats included. The second had more and other distortions, and handed up to twice as many forms to r²SCAN. HSE06 relaxed the lowest of them, and further starts. Each charge's lowest state was then solved again with a free spin and a search for lower electronic states. A charge counts only if it stays at the defect, and its periodic images are removed by this study's own solution of Komsa and Pasquarello's model for layered dielectrics. The single points are only of the charges that HSE06 holds. So small a cell can't show a shallow level. A layer's band edges are calculated apart, in the same functional on a k-mesh, and lined up by the potential at its inner atoms. They are the bulk material's, and lack a thin layer's confinement, though a monolayer's are those of the lone sheet. A crystal's have r²SCAN's shift from spin–orbit coupling, which nothing else has, and a glass's lie in the tails of its bands. No energy has vibrations or temperature.", "known_errors": "Against 10 measured activation energies of H₂'s reaction with dangling bonds and of the H's loss, with zero-point terms, HSE06 was 0.35 eV off on average (16% of their size). That missed our marks, but beat predicting no change between like cases. The others' mean misses were: HISS 0.36 eV (17%), r²SCAN 0.39 eV (18%). At the Si and Ge of a channel, its barriers counted from H₂ in the gas were on average 0.33 eV too low (21%), and its energies to free an H atom 0.48 eV too high (18%). Some of the measured barriers count from H₂ dissolved in the oxide, which could move that first error by 0.1 eV (6%) either way. Those are all in Si, SiGe, SiC or SiO₂, and no other material's, passivant's or step's energy was checked. r²SCAN's anharmonic X–H stretches were on average 2.6% from 12 measured ones, some of them on free surfaces. That failed our check, as it did no better between like cases than predicting no change. Against 10 measured levels of dangling bonds at Si and SiC under SiO₂, HSE06 was 0.58 eV off on average (28% of the gap). That failed our check, as it did no better between like cases than predicting no change. On Si its +1/0 levels were on average 0.31 eV too low (28%), and its 0/−1 levels 0.13 eV too high (12%). On SiC those of a C adatom over a second-layer C, which may not be the measured centre, were 2.01 eV too high (62%). Against 46 measured levels of main-group defects in bulk crystals, placed in the middle of such stacks' channels, HSE06 gave a value for 43, and was 0.13 eV off on average (7% of the gap). That missed our marks, but beat predicting no change between like cases. Against 24 measured levels of transition metals placed likewise, HSE06 was 0.18 eV off on average (13% of the gap). That passed our check. Against 9 measured levels in insulators, which are less surely assigned, HSE06 gave a value for 7, and was 0.54 eV off on average (8% of the insulator's calculated gap), mostly too low. That missed our marks, but beat predicting no change between like cases. Against 36 measured valence offsets at insulators, HSE06 was 0.73 eV off on average (36% of their size), mostly too low. That missed our marks, but beat predicting no change between like cases. HSE06's isotropic hyperfine couplings were a median of 22% from 9 measured ones. That missed our marks, but beat predicting no change between like cases. A 4×4 k-mesh moved r²SCAN's formation energies of seven defects by up to 0.03 eV (about 1%) in a stack on Si that is 12 Å wide, and a Si vacancy's by 0.18 eV (about 5%) in one of 11 Å. The search for forms had one round unless the method says two, and it can miss a lower one, above all in a glass. After one round, a harder search put some charge over 0.1 eV lower in r²SCAN in 18 of 70 random defects, by 0.55 eV on average (19% of those formation energies) and up to 1.3. After two, a third round did so in 8 of 50 others, by 0.47 eV on average (23% of those formation energies) and up to 1.0. A state with fewer than two unpaired electrons had our DFT code's light search for lower electronic states, and its standard one lowered none of 180 such states. In 139 defects, VASP's r²SCAN levels on the same structures differed by 0.02 eV on average (0.8% of the first layer's HSE06 gap). In 73 cases drawn at random, a wider search from another seed found a passivated form over 0.1 eV lower in r²SCAN for 21, by up to 3.44 eV (74% of its binding energy). In 69 cases, VASP's r²SCAN binding energy on the same structures differed by 0.03 eV on average (0.5%).", "notes": ["The stack was built round an H atom at this site, so a larger passivant may have less room than one that was there as the insulator grew.", "In each charge the search preferred forms in which the passivant stays as a cap on that atom. One with other bonds can be lower.", "With the passivant: No other charge was run, as no form had an orbital at the defect that could take one in that range. This cell can't show a shallow level."], "conventions": "Edges, levels and orbitals count from each functional's own valence edge of Ge, where that layer comes nearest to the bare defect. A built-in field makes that edge vary with depth, which moves any energy that changes the charge. A binding energy is what it takes to remove the passivant, and a reaction energy is negative where passivation gives energy off. An energy at an edge or at mid-gap has the Fermi level there in Ge, and each defect in its lowest held charge. Atoms keep their numbers in the clean stack, added ones follow those, and z runs across the layers. Each near atom is at its periodic image nearest the defect, so a bond may cross the cell's edge. An IAO charge is an atom's charge in our DFT code's intrinsic atomic orbitals.", "band_edges_eV": {"HSE06": {"Ge": {"valence": 0.0, "conduction": 0.67}, "amorphous SiO₂": {"valence": -3.39, "conduction": 4.09}}, "HISS": {"Ge": {"valence": 0.0, "conduction": 0.93}, "amorphous SiO₂": {"valence": -3.91, "conduction": 4.63}}, "TASK": {"Ge": {"valence": 0.0, "conduction": 0.73}, "amorphous SiO₂": {"valence": -3.02, "conduction": 5.48}}, "r²SCAN": {"Ge": {"valence": 0.0, "conduction": 0.26}, "amorphous SiO₂": {"valence": -2.72, "conduction": 3.65}}, "G₀W₀ from HSE06, in the bulk crystal, on HSE06's scale, with no like correction to the defect's levels": {"known_error": "G₀W₀'s edges aren't shown to be better than the hybrids'.", "Ge": {"valence": -0.51, "conduction": 0.27}}}, "binding_energy_eV": {"against a free OH radical": {"with both in charge 0": {"HSE06": 3.89, "HISS": 4.01, "r²SCAN": 4.0}, "at the valence edge": {"HSE06": 3.75, "HISS": 3.74, "r²SCAN": 3.81}, "at mid-gap": {"HSE06": 3.59, "HISS": 3.86, "r²SCAN": 3.68}, "at the conduction edge": {"HSE06": 3.25, "HISS": 3.39, "r²SCAN": 3.55}}}, "reaction_energy_at_mid-gap_eV": {"exchanging atoms with O₂ molecules and H₂ molecules": {"HSE06": -3.2, "HISS": -3.63, "r²SCAN": -3.23}, "from H₂O, giving off 1/2 H₂": {"HSE06": -0.58, "HISS": -0.87, "r²SCAN": -0.74}}, "effect on the gap of Ge": {"bare, it has a deep level in the gap; with the passivant, it is neutral across the gap": ["HSE06", "HISS"], "bare, it has the charge −1 across the gap, as a fixed charge or an ionised acceptor; with the passivant, it is neutral across the gap": ["r²SCAN"]}, "lowest_held_charges_as_the_Fermi_level_rises_through_that_gap": {"bare": {"HSE06": ["+1", "−1"], "HISS": ["+1", "0", "−1"], "TASK": ["−1"], "r²SCAN": ["−1"]}, "passivated": {"HSE06": ["0"], "HISS": ["0"], "r²SCAN": ["0"]}}, "charge_transition_levels_eV": {"bare": {"+1/0, which are never the lowest together in HSE06": {"HSE06": 0.14, "HISS": 0.27, "TASK": -0.24, "r²SCAN": -0.15}, "+1/−1": {"HSE06": 0.08, "HISS": 0.29, "TASK": -0.16, "r²SCAN": -0.17}, "0/−1, which are never the lowest together in HSE06": {"HSE06": 0.03, "HISS": 0.31, "TASK": -0.08, "r²SCAN": -0.19}}, "passivated": "No deep level was found."}, "agreement_of_the_functionals": {"spread_of_the_binding_energy_at_mid-gap": "0.27 eV, or 8% of HSE06's binding energy", "all_give_the_reaction_with_the_elements_one_sign": true, "all_give_one_effect_on_the_gap": false}, "bare_at_mid-gap_in_HSE06": [{"charge": "−1", "net_spin_moment_mu_B": 0, "atoms": [{"atom": "Ge94", "bonds_angstrom": {"O173": 1.813, "Ge86": 2.557, "Ge85": 2.569}, "bond_angles_degrees": [90.0, 105.0, 107.0], "iao_charge": 0.37, "iao_charge_in_the_clean_stack": 0.61}], "largest_move_of_a_host_atom_angstrom": {"within 5 Å": 0.57, "beyond": 0.05}, "localised_orbitals": [{"eV": -0.37, "spin": "both", "filling": 1.0, "share_on_the_near_atoms": 0.56, "largest_shares": {"Ge94": 0.26, "Ge86": 0.11, "Ge85": 0.08, "Ge77": 0.04}}], "included_correction_for_periodic_images_eV": 0.03}], "passivated_in_HSE06": [{"charge": "0", "net_spin_moment_mu_B": 0, "atoms": [{"atom": "O202", "bonds_angstrom": {"H203": 0.969, "Ge94": 1.77}, "bond_angles_degrees": [113.2], "iao_charge": -0.82}, {"atom": "H203", "bonds_angstrom": {"O202": 0.969}, "iao_charge": 0.39}, {"atom": "Ge94", "bonds_angstrom": {"O202": 1.77, "O173": 1.774, "Ge86": 2.424, "Ge85": 2.444}, "bond_angles_degrees": [97.6, 99.7, 102.2, 111.2, 119.3, 120.8], "iao_charge": 0.94, "iao_charge_in_the_clean_stack": 0.61}], "new_bonds_angstrom": {"Ge94–O202": 1.77, "O202–H203": 0.97}, "largest_move_of_a_host_atom_angstrom": {"within 5 Å": 0.21, "beyond": 0.05}, "included_correction_for_periodic_images_eV": 0.0, "near_atoms_angstrom": {"O202": [0.46, 0.19, -0.22], "H203": [0.38, 0.8, 0.53], "Ge94": [-0.85, -0.99, -0.31], "O173": [-1.18, -1.2, 1.42], "O172": [1.41, 2.23, 1.12], "Ge85": [-2.49, 0.15, -1.71], "Ge86": [0.35, -2.69, -1.56], "Ge91": [2.25, 2.3, -0.48], "Ge81": [3.18, 0.33, -1.61], "Ge88": [0.43, 3.08, -1.87], "Ge80": [-1.06, 1.59, -3.1], "Ge73": [1.78, -1.2, -2.95], "Si129": [2.05, 1.74, 2.53], "O175": [-3.07, 1.78, 1.1], "O167": [0.91, 1.06, 3.44], "Si115": [-2.49, -1.98, 1.95], "O157": [3.13, 0.64, 2.09], "O170": [-1.26, 3.71, 1.05], "O147": [-2.9, -2.91, 0.69], "Ge95": [-4.04, 1.4, -0.35], "O189": [-3.65, -0.95, 2.35]}}], "hydrogen's_vibrations_in_r²SCAN": {"charge": "0", "stretches_with_only_that_bond's_atoms_moving_per_cm": [{"bond": "O202–H203", "length_angstrom": 0.972, "with_H": {"harmonic": 3612, "anharmonic_fundamental": 3404}, "with_D": {"harmonic": 2630, "anharmonic_fundamental": 2519}}]}, "run_times": ["r²SCAN relaxation in our DFT code, 12 runs (200 to 202 atoms): 65 to 598 s each on 16 vCPUs (AMD EPYC, AMD EPYC 9755, Intel Xeon, Intel Xeon 6975P-C).", "search of the defect's forms with the learned potential PET-MAD, 3 runs (200 to 202 atoms): 127 to 307 s each on 16 vCPUs (AMD EPYC).", "r²SCAN single point with a search for lower states in our DFT code, 5 runs (200 to 202 atoms): 143 to 401 s each on 16 vCPUs (AMD EPYC, AMD EPYC 9755, Intel Xeon).", "r²SCAN rough single points on the proposed forms in our DFT code, 2 runs (200 to 202 atoms): 70 to 235 s each on 16 vCPUs (AMD EPYC).", "HSE06 relaxation in our DFT code, 4 runs (200 to 202 atoms): 371 to 932 s each on 16 vCPUs (AMD EPYC, Intel Xeon).", "HSE06 single point with a search for lower states in our DFT code (201 atoms): 45 s on one H200.", "HSE06 relaxation in our DFT code (200 atoms): 781 s on 32 vCPUs (Intel Xeon).", "HSE06 single point with a search for lower states in our DFT code, 3 runs (200 atoms): 40 to 48 s each on one H100.", "HISS single point with a search for lower states in our DFT code, 2 runs (200 atoms): 1,127 to 1,466 s each on 32 vCPUs (AMD EPYC, Intel Xeon).", "HISS single point with a search for lower states in our DFT code (201 atoms): 64 s on one H200.", "HISS single point with a search for lower states in our DFT code, 2 runs (200 to 202 atoms): 54 to 88 s each on one H100.", "TASK single point with a search for lower states in our DFT code, 4 runs (200 to 201 atoms): 155 to 486 s each on 16 vCPUs (AMD EPYC, AMD EPYC 9755, Intel Xeon).", "relaxations with a learned potential, and not DFT, 2 runs (202 atoms): 4 to 10 s each on one shared H100.", "HSE06 single point with a search for lower states in our DFT code (202 atoms): 1,065 s on 32 vCPUs (AMD EPYC).", "r²SCAN displacements of hydrogen in our DFT code (202 atoms): 365 s on 16 vCPUs (AMD EPYC)."]}